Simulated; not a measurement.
{"formula": "Eu(BH4)2", "space_group": "Pbcn", "property": "electronic permittivity and Born charges", "method": {"name": "HSE06 perturbation theory, with the ions held, on the structure from r²SCAN, in its magnetic order", "program": "dft", "known_error": "In our tests of HSE06 on 15 magnetic insulators, beside four in which it gave no value or didn't finish, the electronic permittivity was typically 6% from the measured one, and no crystal's mean error was much over 10%, except in two compounds of Eu, whose values were 20 and 51% too high."}, "notes": ["The indices and the reflectance, at normal incidence, hold well below the gap and above the vibrations, and the polarisability is by Clausius and Mossotti's relation. A single permittivity is a mean over directions, and the single index and the reflectance follow from the mean electronic permittivity. The principal indices are listed lowest first, and the birefringence is their spread.", "Tensors have x along a and y in the plane of a and b, and a Born tensor is that of the atom at its site's listed position, with a row for each direction of the field. An element's sites are numbered in the structure's order.", "The structure's stability wasn't tested in HSE06.", "The remaining notes are on the crystal's structure and ground state.", "r²SCAN can make the volume of a compound of divalent Eu 5% too small.", "r²SCAN puts europium's filled 4f states too high, so the real gap may be much wider than r²SCAN's.", "r²SCAN can choose the wrong magnetic order, or give one to a crystal that really has none."], "caution": "The crystal's structure or ground state is in some doubt; see the notes after the results.", "values": {"electronic_permittivity": 2.93, "refractive_index": 1.71, "principal_refractive_indices": [1.688, 1.717, 1.73], "birefringence": 0.042, "reflectance_below_the_gap": 0.069, "electronic_polarisability_Å3_per_formula_unit": 9.82, "electronic_permittivity_tensor": [[2.85, 0, 0], [0, 2.99, 0], [0, 0, 2.95]], "born_charges_e": [{"site": "Eu", "mean": 2.45, "tensor": [[2.25, 0, -0.07], [0, 2.57, 0], [-0.05, 0, 2.51]]}, {"site": "B", "mean": 0.09, "tensor": [[0.18, -0.05, -0.02], [-0.02, 0.09, -0.07], [-0.07, 0, 0]]}, {"site": "H1", "mean": -0.3, "tensor": [[-0.26, -0.16, -0.04], [-0.18, -0.31, -0.12], [-0.02, -0.11, -0.33]]}, {"site": "H2", "mean": -0.32, "tensor": [[-0.21, -0.09, -0.01], [-0.04, -0.56, -0.02], [0, 0, -0.19]]}, {"site": "H3", "mean": -0.34, "tensor": [[-0.25, -0.16, 0.16], [-0.15, -0.27, 0.15], [0.15, 0.12, -0.48]]}, {"site": "H4", "mean": -0.36, "tensor": [[-0.58, -0.02, -0.07], [-0.07, -0.23, 0.05], [-0.14, 0.07, -0.25]]}]}, "structure": {"cell": {"a": 6.654, "b": 8.569, "c": 7.368}, "sites": [["Eu", "4c", 0, 0.1362, 0.25], ["B", "8d", 0.2546, 0.4009, 0.0938], ["H", "8d", 0.1662, 0.319, 0.985], ["H", "8d", 0.2843, -0.0372, 0.5622], ["H", "8d", 0.2094, 0.3734, 0.2509], ["H", "8d", 0.0637, 0.1228, 0.5838]], "relaxed_in": "r²SCAN", "starting_structure": "a calculated one from the Materials Project"}, "ground_state": {"method": "r²SCAN", "program": "dft", "energy_above_hull_meV_per_atom": 6, "magnetic_order": "ferromagnetic"}, "notes_on_the_results": {"notes": ["The remaining notes are on the crystal's structure and ground state.", "The crystal lies 6 meV per atom above another structure of this formula, one built by analogy with a form of CaB₂H₈, in space group C2/c."]}, "run_times": {"this_property": ["HSE06 single point (44 atoms, 12 k-points, spin-polarised): 29 s on 16 vCPUs (AMD EPYC).", "HSE06 DFPT permittivity and Born charges with their ground state (44 atoms, 12 k-points, further k-points of its own for the field's response, spin-polarised): 4.6 min on 32 vCPUs (AMD EPYC).", "Together these used 2.6 vCPU-hours."]}}